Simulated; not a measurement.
{"formula": "SnP2S6", "space_group": "R3", "property": "electronic permittivity and Born charges", "method": {"name": "HSE06 perturbation theory, with the ions held, on the structure from r²SCAN+rVV10", "program": "dft", "known_error": "In our tests of HSE06 on 19 crystals without moments, the electronic permittivity was typically 2% from the measured one, and at worst 35% too low."}, "notes": ["Those differ slightly, which adds to the error of any difference between the runs, and can by itself fail a check.", "The indices and the reflectance, at normal incidence, hold well below the gap and above the vibrations, and the polarisability is by Clausius and Mossotti's relation. A single permittivity is a mean over directions, and the single index and the reflectance follow from the mean electronic permittivity. The principal indices are listed lowest first, and the birefringence is their spread.", "Tensors have x along a and y in the plane of a and b, and a Born tensor is that of the atom at its site's listed position, with a row for each direction of the field. An element's sites are numbered in the structure's order.", "The structure's stability wasn't tested in HSE06.", "The values leave out spin–orbit coupling.", "The remaining notes are on the crystal's structure and ground state.", "The gap in r²SCAN+rVV10 is typically 20 to 30% too narrow, by our tests."], "values": {"electronic_permittivity": 5.84, "refractive_index": 2.42, "principal_refractive_indices": [2.114, 2.554, 2.554], "birefringence": 0.44, "reflectance_below_the_gap": 0.172, "electronic_polarisability_Å3_per_formula_unit": 30.0, "electronic_permittivity_tensor": [[6.52, 0, 0], [0, 6.52, 0], [0, 0, 4.47]], "born_charges_e": [{"site": "Sn", "mean": 4.09, "tensor": [[4.81, 0.02, 0], [-0.02, 4.81, 0], [0, 0, 2.64]]}, {"site": "P1", "mean": 2.2, "tensor": [[2.95, 0.97, 0], [-0.97, 2.95, 0], [0, 0, 0.69]]}, {"site": "P2", "mean": 2.16, "tensor": [[2.91, -0.99, 0], [0.99, 2.91, 0], [0, 0, 0.67]]}, {"site": "S1", "mean": -1.42, "tensor": [[-1.1, -0.21, 0.19], [-0.32, -2.46, -0.14], [0.13, -0.08, -0.69]]}, {"site": "S2", "mean": -1.4, "tensor": [[-2.36, 0.37, 0.02], [0.49, -1.2, -0.23], [-0.03, -0.14, -0.64]]}]}, "measured": ["Measured: electronic permittivity 6.645 (single crystal, in the basal plane, constant term A).", "Measured: electronic permittivity 4.551 (single crystal, along c, constant term A)."], "structure": {"cell": {"a": 6.017, "c": 19.484}, "sites": [["Sn", "3a", 0, 0, 0], ["P", "3a", 0, 0, 0.2757], ["P", "3a", 0, 0, 0.3896], ["S", "9b", 0.0122, 0.3393, 0.0845], ["S", "9b", 0.0132, 0.676, 0.9148]], "relaxed_in": "r²SCAN+rVV10", "starting_structure": "a calculated one from the Materials Project"}, "ground_state": {"method": "r²SCAN+rVV10", "program": "dft", "energy_above_hull_meV_per_atom": 0, "magnetic_order": "none"}, "notes_on_the_results": {"notes": ["The field's first k-mesh was too coarse, so HSE06's response is from a finer one."]}, "run_times": {"this_property": ["HSE06 single point (9 atoms, 25 k-points): 8 s on 16 vCPUs (AMD EPYC).", "HSE06 DFPT permittivity and Born charges with their ground state (9 atoms, 25 k-points): 6.1 min on 16 vCPUs (AMD EPYC).", "r²SCAN DFPT permittivity and Born charges with their ground state (9 atoms, 25 k-points): 53 s on 4 vCPUs (AMD EPYC).", "r²SCAN DFPT permittivity and Born charges with their ground state (9 atoms, 81 k-points, further k-points of its own for the field's response): 18 s on 4 vCPUs (AMD EPYC 9R45).", "HSE06 DFPT permittivity and Born charges with their ground state (9 atoms, 98 k-points, further k-points of its own for the field's response): 50 s on 32 vCPUs (AMD EPYC).", "Together these used 2.2 vCPU-hours."]}}